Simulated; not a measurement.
{"formula": "PtIn10Se10", "space_group": "Pbam", "property": "electric field gradients and quadrupole couplings", "method": {"name": "r²SCAN+rVV10", "program": "dft", "known_error": "In our tests on 74 crystals, 83 quadrupole couplings of various elements lay typically 10% from the measured ones, and within 25% four times in five, though small ones can be far off."}, "notes": ["The gradients are for atoms at rest. Vzz is the tensor's principal value of largest size. A coupling is the size of eQVzz/h, for the isotope's tabulated quadrupole moment Q (Stone, IAEA, INDC(NDS)-0833, 2021). A site's number counts its element's sites in the structure's order.", "Spin–orbit coupling is left out, which can move the gradients at and beside Pt and In. In our tests it moved some heavy elements' by next to nothing, and Bi's in Bi₂Se₃ by over half."], "caution": "Some of these results are doubtful; see the notes after them.", "values": {"sites": {"Pt": {"Vzz_1e21_V_per_m2": null}, "In1": {"Vzz_1e21_V_per_m2": -6.85, "asymmetry": 0.04, "Vzz_axis": "along c", "isotope": "115In", "quadrupole_coupling_size_MHz": 128, "highest_NQR_line_MHz": 21.3}, "In2": {"Vzz_1e21_V_per_m2": -18.5, "asymmetry": 0.57, "Vzz_axis": "towards a neighbouring Pt", "isotope": "115In", "quadrupole_coupling_size_MHz": 346, "highest_NQR_line_MHz": 56.1}, "In3": {"Vzz_1e21_V_per_m2": 7.87, "asymmetry": 0.45, "Vzz_axis": "at 86° to its shortest bond (to Se)", "isotope": "115In", "quadrupole_coupling_size_MHz": 147, "highest_NQR_line_MHz": 24.1}, "In4": {"Vzz_1e21_V_per_m2": -20.2, "asymmetry": 0.23, "Vzz_axis": "towards a neighbouring Pt", "isotope": "115In", "quadrupole_coupling_size_MHz": 377, "highest_NQR_line_MHz": 62.6}, "Se1": {"Vzz_1e21_V_per_m2": -22.7, "asymmetry": 0.03}, "Se2": {"Vzz_1e21_V_per_m2": 5.43, "asymmetry": 0.98}, "Se3": {"Vzz_1e21_V_per_m2": 13.9, "asymmetry": 0.66}, "Se4": {"Vzz_1e21_V_per_m2": -7.44, "asymmetry": 0.76}}}, "structure": {"cell": {"a": 11.867, "b": 12.379, "c": 7.599}, "sites": [["Pt", "2a", 0, 0, 0], ["In", "4f", 0, 0.5, 0.271], ["In", "4g", 0.162, 0.1468, 0], ["In", "4h", 0.1447, 0.2218, 0.5], ["In", "8i", 0.119, 0.9078, 0.2467], ["Se", "4g", 0.1119, 0.6146, 0], ["Se", "4h", 0.074, 0.7653, 0.5], ["Se", "4h", 0.2226, 0.0321, 0.5], ["Se", "8i", 0.1691, 0.3268, 0.2144]], "relaxed_in": "r²SCAN+rVV10", "starting_structure": "a calculated one from the Open Quantum Materials Database"}, "ground_state": {"method": "r²SCAN+rVV10", "program": "dft", "energy_above_hull_meV_per_atom": 33, "magnetic_order": "none"}, "notes_on_the_results": {"notes": ["In 10²¹ V/m², Vzz comes out as +5.55 (asymmetry 0.18) at Pt. That isn't given as a value, since it's what is left of large parts that cancel, on which our codes have disagreed.", "By Löwdin's projections, In2's p orbital along the axis of Vzz holds 0.67 electrons, and the two across it 0.46 each on average; In3's p orbital along the axis of Vzz holds 0.52 electrons, and the two across it 0.56 each on average; In4's p orbital along the axis of Vzz holds 0.69 electrons, and the two across it 0.47 each on average. These counts move charge from anions to cations, so they compare only between sites with like neighbours, and to about 0.03 electron. In our tests such counts followed large changes of a gradient, but not always those of about 10%.", "At Se1, Se2, Se3 and Se4, a coarser mesh of k-points may change the gradient by up to a quarter, or by 0.04 × 10²¹ V/m² where it is small.", "Where the asymmetry is near 1, Vzz's sign and axis say little.", "The remaining notes are on the crystal's structure and ground state.", "The ground state's bands, in r²SCAN+rVV10, touch or overlap only slightly, and that functional can close a real gap.", "Spin–orbit coupling takes the ground state's density of states at the Fermi level from 0.03 to 0.00 per eV per atom."]}, "run_times": {"this_property": ["r²SCAN+rVV10 single point with electric field gradients, 2 runs (42 atoms): 54 s (54 k-points) and 97 s (90 k-points) on 16 vCPUs (Intel Xeon).", "r²SCAN+rVV10 single point (42 atoms, 90 k-points): 2.8 min on 16 vCPUs (Intel Xeon).", "Together these used 84 vCPU-minutes."]}}